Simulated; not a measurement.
{"formula": "Ni5Ga3Si2", "space_group": "Cmcm", "property": "plasma frequency and Fermi velocity", "method": {"name": "r²SCAN", "program": "The DFT code and BoltzTraP2 26.3.1", "known_error": "In our tests on 28 metals, its plasma frequencies missed the measured ones by 13% in the median and were mostly too high, most of all in the magnets Fe and FeSn, at 1.7 and 2.6 times the measured."}, "notes": ["BoltzTraP2 interpolated the bands from 1045 irreducible k-points. The sums over the Fermi surface are at 300 K, without spin–orbit coupling. The plasma frequency is Drude's, unscreened. All electrons are taken to have one mean free path λ, which isn't calculated. Correlations that make electrons heavier are left out."], "structure": {"cell": {"a": 3.778, "b": 11.843, "c": 10.961}, "sites": [["Ni", "4c", 0, 0.339, 0.25], ["Ni", "8f", 0, 0.159, 0.1357], ["Ni", "8f", 0, 0.4802, 0.636], ["Ga", "4a", 0, 0, 0], ["Ga", "8f", 0, 0.3311, 0.0218], ["Si", "4c", 0, 0.7099, 0.25], ["Si", "4c", 0, 0.9631, 0.25]], "relaxed_in": "r²SCAN", "starting_structure": "a calculated one from the Open Quantum Materials Database"}, "values": {"plasma_frequency_eV": 4.64, "rms_fermi_velocity_1e5_m_per_s": 5.42, "resistivity_times_mean_free_path_1e-16_ohm_m2": 13.3, "lowest_plasma_frequency_eV": 3.43, "highest_plasma_frequency_eV": 6.22, "resistivity_times_mean_free_path_along_best_axis_1e-16_ohm_m2": 8.4, "resistivity_times_mean_free_path_along_worst_axis_1e-16_ohm_m2": 21.8}, "ground_state": {"method": "r²SCAN", "program": "dft", "energy_above_hull_meV_per_atom": 29, "magnetic_order": "none"}, "notes_on_the_results": {"notes": ["The plasma frequency is 6.22 eV along a, 3.77 along b and 3.43 along c, with a root mean square of 4.64. On their own k-mesh, these sums have 0.34 states per eV and atom at the Fermi level.", "The resistivity times λ is 8.40 × 10⁻¹⁶ Ω m² along a, 16.3 along b and 21.8 along c, with a harmonic mean of 13.3."]}, "run_times": {"this_property": ["r²SCAN single point with band energies, 8 runs (20 atoms, 192 k-points): from 32 s (bands at 66 k-points) to 88 s (bands at 396 k-points) on 16 vCPUs (Intel Xeon), summing to 7.7 min.", "BoltzTraP2, band interpolation and Boltzmann transport, 4 runs (20 atoms, 11 bands): from 6 s (66 irreducible k-points) to 13 s (1,045 irreducible k-points) on 4 vCPUs (AMD EPYC), summing to 32 s.", "Together these used 2.1 vCPU-hours."]}}